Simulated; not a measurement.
{"formula": "BaSrZnGe", "space_group": "F-43m", "property": "relaxed structure and formation energy", "method": {"name": "r²SCAN", "program": "dft", "known_error": "On alloys and other crystals with few anions or none in our tests, it missed measured formation enthalpies by 0.05 eV per atom and volumes by 1.5% on average. Its competing phases and elements may have used any of our builds. Put on one zero, their energies agreed within 0.13 meV per atom in nine of ten, but about one magnetic run in fifty ended in another state."}, "notes": ["A learned potential took the relaxation's first steps, and DFT finished it. No distortion of lower symmetry was looked for, except any that an order of spins or orbitals brings, so the crystal may be unstable against one.", "The hull is built from a list of measured and predicted phases of these elements, in the same method. Most of those were relaxed by a learned potential and then loosely by DFT, which in a few left the potential's cell as it was.", "Our list of phases has no other structure of this formula, so none was compared."], "caution": "Some of these results are doubtful; see the notes after them.", "structure": {"cell": {"a": 7.905}, "sites": [["Ba", "4a", 0, 0, 0], ["Sr", "4b", 0.5, 0.5, 0.5], ["Zn", "4c", 0.25, 0.25, 0.25], ["Ge", "4d", 0.75, 0.75, 0.75]], "relaxed_in": "r²SCAN", "before_relaxation": {"source": "a calculated one from the Alexandria database", "space_group": "F-43m", "cell": {"a": 7.957}, "sites": [["Ba", "4a", 0, 0, 0], ["Sr", "4b", 0.5, 0.5, 0.5], ["Zn", "4c", 0.25, 0.25, 0.25], ["Ge", "4d", 0.75, 0.75, 0.75]]}}, "values": {"formation_energy_eV_per_atom": -0.43, "energy_above_hull_meV_per_atom": 128, "cohesive_energy_eV_per_atom": 2.73, "band_gap_eV": 0.0, "states_at_fermi_level_per_eV_per_atom": 0.06, "unenhanced_sommerfeld_coefficient_mJ_per_K2_per_mol_of_atoms": 0.14, "density_g_per_cm3": 4.88, "volume_Å3_per_atom": 30.88, "magnetic_order": "none", "dimensions_of_bonding": 3, "is_polar": false, "nearest_neighbours_Å": {"Ba–Ge": 3.42, "Sr–Zn": 3.42}, "neighbours": {"Ba": "4 Ge at 3.42 Å, 4 Zn at 3.42 Å and 6 Sr at 3.95 Å", "Sr": "4 Zn at 3.42 Å, 4 Ge at 3.42 Å and 6 Ba at 3.95 Å", "Zn": "4 Sr at 3.42 Å and 4 Ba at 3.42 Å", "Ge": "4 Ba at 3.42 Å and 4 Sr at 3.42 Å"}, "shortest_distances_of_other_pairs_Å": {"Zn–Ge": 3.95}, "lowest_mixture_of_other_formulas": [{"formula": "BaSrGe", "space_group": "Pnma", "share_of_atoms": 0.625, "formation_energy_eV_per_atom": -0.663, "structure_is_by_analogy": true}, {"formula": "BaZn5", "space_group": "Cmcm", "share_of_atoms": 0.25, "formation_energy_eV_per_atom": -0.26, "structure_is_from": "the Materials Project"}, {"formula": "SrZnGe", "space_group": "P6_3/mmc", "share_of_atoms": 0.125, "formation_energy_eV_per_atom": -0.63, "structure_is_by_analogy": true}], "energy_above_that_mixture_meV_per_atom": 128}, "notes_on_the_results": {"notes": ["The states at the Fermi level are averaged over about 0.1 eV. Its bands overlap so little that this average may be what gives it most of them, so they and the Sommerfeld coefficient are only rough.", "The formation energy is relative to bcc Ba, fcc Sr (ferromagnetic in r²SCAN, unlike the real metal; the moments lower that metal by about 8 meV per Sr atom), hcp Zn and diamond Ge.", "No moments survive from a start with parallel spins.", "It has no gap, as the valence and conduction bands overlap, by at least 0.06 eV.", "Its bands, in r²SCAN, touch or overlap only slightly, and that functional can close a real gap."]}, "run_times": {"relaxation_and_ground_state": ["The learned potential PET-MAD, first guess at the structure, which DFT may not use (4 atoms): 15 s on 4 vCPUs (AMD EPYC).", "r²SCAN single point, 4 runs (4 atoms): from 6 s (4×4×4 k-mesh, spin-polarised) to 8 s (7×7×7 k-mesh, spin-polarised, light settings) on 4 vCPUs (AMD EPYC), summing to 28 s.", "r²SCAN relaxation, 3 runs (4 atoms): from 4 s (5×5×5 k-mesh, 4 steps) to 18 s (12×12×12 k-mesh, 3 steps) on 4 vCPUs (AMD EPYC), summing to 30 s.", "r²SCAN single point with band energies, 4 runs (4 atoms, 7×7×7 k-mesh): from 7 s (bands at 18 k-points) to 12 s (bands at 74 k-points) on 4 vCPUs (AMD EPYC), summing to 37 s.", "Together these used 7.3 vCPU-minutes."]}}